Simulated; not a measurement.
{"formula": "Ca3ZrSi2O9", "space_group": "P2_1/c", "property": "point defect", "of": {"defect": "La on Ca's site", "site": ["Ca", "4e", 0.1183, 0.1721, 0.0883]}, "method": {"name": "HSE06 supercell at one k-point, with the atoms held where r²SCAN left them after a search in PBEsol, and corrected for its size", "program": "VASP 6.6.1, with our DFT code for the band gap and the permittivities, and pydefect 0.10.1 for the correction"}, "notes": ["VASP then ran HSE06 on five of the defect's structures and on the perfect cell, with the atoms held. Those are the states that were stable in r²SCAN or might become so, with any other spin that lay lowest in PBEsol but that neither of the two could hold, and the hybrid hasn't tested any other charge. The valence-band top is the perfect cell's highest level, moved by r²SCAN's step from its k-point to the true top, and the gap of 6.3 eV is HSE06's by our DFT code.", "This La has its usual valence at a charge of +1, so at −2 the last electrons may be trapped on the host's atoms beside it. Only the nearest neighbours are listed, so longer bonds may be left out.", "The remaining notes are on the crystal's structure and ground state.", "The gap in r²SCAN is typically 20 to 30% too narrow, by our tests."], "caution": "Some of these results are doubtful; see the notes after them.", "structure": {"cell": {"a": 7.374, "b": 10.181, "c": 10.425, "beta": 91.09}, "sites": [["Ca", "4e", 0.1183, 0.1721, 0.0883], ["Ca", "4e", 0.3646, 0.0788, 0.3871], ["Ca", "4e", 0.3732, 0.6955, 0.4003], ["Zr", "4e", 0.1228, 0.5643, 0.1149], ["Si", "4e", 0.1674, 0.6234, 0.6833], ["Si", "4e", 0.4017, 0.1352, 0.809], ["O", "4e", 0.0856, 0.0047, 0.2532], ["O", "4e", 0.095, 0.111, 0.511], ["O", "4e", 0.1063, 0.7363, 0.2436], ["O", "4e", 0.1418, 0.6191, 0.5308], ["O", "4e", 0.3061, 0.5002, 0.2631], ["O", "4e", 0.3425, 0.6083, 0.0154], ["O", "4e", 0.3557, 0.235, 0.2246], ["O", "4e", 0.3792, 0.1679, 0.9585], ["O", "4e", 0.3834, 0.6063, 0.7265]], "relaxed_in": "r²SCAN", "starting_structure": "a measured one from the Crystallography Open Database"}, "values": {"host_band_gap_eV": 6.33, "stable_charges": [1, 0, -1, -2], "transition_levels": [{"charges": "+1/0", "above_valence_band_eV": 5.55, "below_conduction_band_eV": 0.79}, {"charges": "0/-1", "above_valence_band_eV": 5.81, "below_conduction_band_eV": 0.53}, {"charges": "-1/-2", "above_valence_band_eV": 6.24, "below_conduction_band_eV": 0.09}]}, "ground_state": {"method": "r²SCAN", "program": "our DFT code", "energy_above_hull_meV_per_atom": 0, "magnetic_order": "none"}, "notes_on_the_results": {"notes": ["Charges from +1 to −3 were calculated, in a supercell of 120 atoms whose images lie 12.6 Å apart. There, at one mean-value k-point, away from Γ, VASP relaxed 21 defect structures with PBEsol, and then, with r²SCAN, the best at each charge that the defect held. A relaxation stops, often at its first step in the second functional, once it is predicted to gain under 4 meV more in the first or 8 meV in the second, and that gain is counted. One that runs out of steps may have up to 50 meV left. The size correction (after Kumagai and Oba) uses a static permittivity of 10.1 to 12.6 by axis. Of three sites it is on the one that is lowest at a charge of +1, by 0.02 and 0.06 eV in PBEsol. Its other charges were started only there, and on another site its levels may differ.", "As the Fermi level rises through the gap, the defect's charge goes from +1 to 0, then −1, then −2. (+1/0) lies 5.55 eV above the valence-band top and 0.79 eV below the conduction-band bottom. (0/−1) lies 5.81 eV above the valence-band top and 0.53 eV below the conduction-band bottom. (−1/−2) lies 6.24 eV above the valence-band top and 0.09 eV below the conduction-band bottom.", "Counting from the valence-band top, the study from r²SCAN's energies, in the same gap, has (+1/0) at 5.44 eV; (0/−1) at 5.70 eV; (−1/−2) at 6.14 eV.", "At a charge of +1, it has 7 O at 2.38 to 2.75 Å, where Ca had 6 O at 2.32 to 2.52 Å. At a charge of 0, with one unpaired electron and 76% of the atoms' spin on one Zr, it has 7 O at 2.36 to 2.82 Å, where Ca had 6 O at 2.32 to 2.52 Å. At a charge of −1, it has 7 O at 2.38 to 2.79 Å, where Ca had 6 O at 2.32 to 2.52 Å, and lies 0.3 Å off the site. At a charge of −2, with one unpaired electron and 60% of the atoms' spin on one La and one Zr, it has 7 O at 2.38 to 2.84 Å, where Ca had 7 O at 2.32 to 3.03 Å, and lies 0.3 Å off the site, and one O atom has moved 0.7 Å off its site.", "Where La has a partly filled d or f shell, its levels are less sure, since its structures and spins come from semilocal functionals, and a hybrid too can misplace such a shell. That near the conduction-band bottom, and at so high a charge, (−1/−2) may not lie in the gap at all, given the error of the correction for the cell's size.", "In the study in r²SCAN, the last electron at a charge of −1 and −2 is bound hardly more deeply, if at all, than one that traps itself in the perfect crystal, which gains 1.03 eV with its self-interaction avoided. So it may belong or pass to the host, and those charges may not be stable. HSE06 often makes so wide a gap too narrow, by a few tenths of an eV or, in the widest, by over 2 eV, so levels may lie further from one edge or both than is given, and one just inside the true gap may be missed."], "on_the_method": {"known_error": "Twenty donors' levels were 0.13 eV from measured ones on average, but the eight deeper than 0.1 eV were 0.3 off and the worst 1.2."}}, "run_times": {"this_property": ["Our DFT code, r²SCAN single point (60 atoms, 12 k-points): 11 s on 16 vCPUs (AMD EPYC).", "Our DFT code, HSE06 single point with band energies (60 atoms, 12 k-points, bands at 4 k-points): 5.7 min on 32 vCPUs (AMD EPYC).", "Our DFT code, r²SCAN single point with band energies (60 atoms, 36 k-points, bands at 4 k-points): 20 s on 16 vCPUs (AMD EPYC).", "Our DFT code, r²SCAN DFPT Γ-point phonons, permittivity and Born charges with their ground state (60 atoms, 12 k-points, further k-points of its own for the field's response): 5.7 min on 16 vCPUs (AMD EPYC).", "pydefect, finite-size charge corrections, 26 runs: 2 to 5 s each on 4 vCPUs, summing to 77 s.", "Its runs, timed or not, include those on the perfect crystal, and the semilocal search for the defect's structures."]}}